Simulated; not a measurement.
{"formula": "C19H16N2", "space_group": "P-1", "property": "spin–orbit splittings at the band edges", "method": {"name": "r²SCAN with spin–orbit coupling", "program": "dft", "known_error": "In our tests on 11 semiconductors with no atom heavier than tellurium, r²SCAN's split-off energies were typically 5% under the measured ones (in Carrier and Wei, arXiv:cond-mat/0403409), while its gaps are usually too narrow, and its spin splittings have had only one test against measurement (Sakano et al., arXiv:1205.3005)."}, "notes": ["The bands, and so the gap, were made self-consistent with spin–orbit coupling, with no atom moved.", "The crystal has an inversion, which with time reversal keeps every level twofold, so no band's spins are split.", "Coordinates of k are in the reciprocal axes of the conventional cell.", "The remaining notes are on the crystal's structure and ground state.", "In a crystal of molecules, the gap in r²SCAN+rVV10 was typically 35 to 45% narrower than by G₀W₀ in our tests."], "structure": {"cell": {"a": 4.565, "b": 12.574, "c": 11.991, "alpha": 100.93, "beta": 91.66, "gamma": 95.74}, "sites": [["C", "2i", -0.0344, 0.2972, 0.0282], ["C", "2i", 0.0183, 0.0489, 0.697], ["C", "2i", 0.055, 0.6071, 0.745], ["C", "2i", 0.0717, 0.9573, 0.745], ["C", "2i", 0.0686, 0.2947, 0.2259], ["C", "2i", 0.08, 0.2475, 0.1112], ["C", "2i", 0.1648, 0.6069, 0.9415], ["C", "2i", 0.1277, 0.1323, 0.3159], ["C", "2i", 0.1768, 0.5577, 0.8273], ["C", "2i", 0.1778, 0.1503, 0.7342], ["C", "2i", 0.2491, 0.6826, 0.4333], ["C", "2i", 0.1925, 0.2427, 0.3142], ["C", "2i", 0.2939, 0.9691, 0.8304], ["C", "2i", 0.2857, 0.0898, 0.3988], ["C", "2i", 0.3235, 0.4556, 0.7946], ["C", "2i", 0.3942, 0.1597, 0.8201], ["C", "2i", 0.4682, 0.7467, 0.5223], ["C", "2i", 0.3912, 0.303, 0.3996], ["C", "2i", 0.4533, 0.0701, 0.8676], ["H", "2i", -0.021, 0.26, 0.9395], ["H", "2i", 0.0276, 0.7046, 0.4524], ["H", "2i", 0.0628, 0.5702, 0.6558], ["H", "2i", 0.1364, 0.2192, 0.6961], ["H", "2i", 0.2481, 0.5952, 0.4291], ["H", "2i", 0.1807, 0.1724, 0.0869], ["H", "2i", 0.2578, 0.5691, 0.0067], ["H", "2i", 0.2984, 0.7006, 0.3497], ["H", "2i", 0.2546, 0.3962, 0.8471], ["H", "2i", 0.2955, 0.9311, 0.4341], ["H", "2i", 0.3441, 0.8997, 0.8661], ["H", "2i", 0.2732, 0.4181, 0.7055], ["H", "2i", 0.3705, 0.9206, 0.0676], ["H", "2i", 0.4789, 0.7621, 0.1491], ["H", "2i", 0.4455, 0.3894, 0.4024], ["H", "2i", 0.4367, 0.5264, 0.1934], ["N", "2i", 0.1995, 0.9813, 0.3882], ["N", "2i", 0.5156, 0.854, 0.5233]], "relaxed_in": "r²SCAN+rVV10", "starting_structure": "a measured one from the Crystallography Open Database"}, "values": {"r²SCAN_gap_without_the_coupling_eV": 2.45, "r²SCAN_gap_with_the_coupling_eV": 2.45, "valence_top_at": "near k = (0.5, −0.17, 0)", "conduction_bottom_at": "near k = (0, 0.08, −0.08)", "valence_spin_splitting_meV": 0, "valence_spin_splitting_coefficient_α_eV_Å": 0, "conduction_spin_splitting_meV": 0, "conduction_spin_splitting_coefficient_α_eV_Å": 0}, "ground_state": {"method": "r²SCAN+rVV10", "program": "dft", "energy_above_hull_meV_per_atom": 135, "magnetic_order": "none"}, "notes_on_the_results": {"notes": ["Without the coupling, neither edge is a threefold level that lies clear of the other bands, so no split-off energy is given.", "The remaining notes are on the crystal's structure and ground state.", "Its volume ends 8% smaller than in the measured structure from which it began. The calculation leaves out thermal and zero-point expansion."]}, "run_times": {"this_property": ["r²SCAN single point, 2 runs (74 atoms): 13 s (16 k-points) and 52 s (72 k-points) on 16 vCPUs (Intel Xeon).", "r²SCAN single point with band energies, 2 runs (74 atoms, 16 k-points): 20 s (bands at 29 k-points) and 57 s (bands at 95 k-points) on 16 vCPUs (Intel Xeon).", "r²SCAN+SOC single point with band energies (74 atoms, 16 k-points, with a search for the band edges over many further k-points): 82 s on 16 vCPUs (Intel Xeon).", "Together these used 60 vCPU-minutes."]}}